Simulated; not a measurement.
{"formula": "BaCuZnGe2", "space_group": "I-4m2", "property": "plasma frequency and Fermi velocity", "method": {"name": "r²SCAN", "program": "The DFT code and BoltzTraP2 26.3.1", "known_error": "In our tests on 28 metals, its plasma frequencies missed the measured ones by 13% in the median and were mostly too high, most of all in the magnets Fe and FeSn, at 1.7 and 2.6 times the measured."}, "notes": ["BoltzTraP2 interpolated the bands from 180 irreducible k-points. The sums over the Fermi surface are at 300 K, without spin–orbit coupling. The plasma frequency is Drude's, unscreened. All electrons are taken to have one mean free path λ, which isn't calculated. Correlations that make electrons heavier are left out."], "structure": {"cell": {"a": 4.428, "c": 10.558}, "sites": [["Ba", "2a", 0, 0, 0], ["Cu", "2c", 0, 0.5, 0.25], ["Zn", "2d", 0, 0.5, 0.75], ["Ge", "4e", 0, 0, 0.3743]], "relaxed_in": "r²SCAN", "starting_structure": "a calculated one from the Alexandria database"}, "values": {"plasma_frequency_eV": 4.49, "rms_fermi_velocity_1e5_m_per_s": 7.16, "resistivity_times_mean_free_path_1e-16_ohm_m2": 18.1, "lowest_plasma_frequency_eV": 3.98, "highest_plasma_frequency_eV": 4.73, "resistivity_times_mean_free_path_along_best_axis_1e-16_ohm_m2": 16.9, "resistivity_times_mean_free_path_along_worst_axis_1e-16_ohm_m2": 20.9}, "ground_state": {"method": "r²SCAN", "program": "dft", "energy_above_hull_meV_per_atom": 29, "magnetic_order": "none"}, "notes_on_the_results": {"notes": ["The plasma frequency is 4.73 eV in the ab plane and 3.98 along c, with a root mean square of 4.49. On their own k-mesh, these sums have 0.31 states per eV and atom at the Fermi level.", "The resistivity times λ is 16.9 × 10⁻¹⁶ Ω m² in the ab plane and 20.9 along c, with a harmonic mean of 18.1."]}, "run_times": {"this_property": ["r²SCAN single point with band energies, 3 runs (5 atoms, 512 k-points): from 16 s (bands at 89 k-points) to 34 s (bands at 320 k-points) on 4 vCPUs (AMD EPYC), summing to 74 s.", "BoltzTraP2, band interpolation and Boltzmann transport, 2 runs (5 atoms, 3 bands): 6 s (180 irreducible k-points) and 7 s (89 irreducible k-points) on 4 vCPUs (Intel Xeon).", "Together these used 5.8 vCPU-minutes."]}}